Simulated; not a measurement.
{"formula": "LiCrZrS4", "space_group": "Imma", "property": "orbital make-up of the electronic states", "method": {"name": "r²SCAN, with Löwdin's projections of the states", "program": "our DFT code", "known_error": "In our tests on 61 crystals, our DFT code and VASP agreed within 0.05 eV on a centre and 1 point on a share nine times in ten, but another choice of orbitals often changes a share by 10 to 60% of itself, and typically moves a centre by 0.1 eV, or by 0.3 for an early metal's d and 0.7 for a metal's p."}, "notes": ["Our DFT code projects the states on free atoms' orbitals, made orthogonal by Löwdin's method, and our own script averages over energy, so counts and shares are approximate.", "A shell's centre is the mean energy of the middle 80% of its filled states, over all its element's atoms, and its marks are the means around their 10% and 90% points. Its count includes its share of the bonds, so a formally empty shell has one too.", "Energies are from the valence-band top, and states are counted down to −17 eV. A shell may have gaps between its marks, so its centre is a mean and needn't be a level. Weight in a distant band can pull a mark far out, and the centre too.", "The shares of the highest filled and the lowest empty state are means over any states that are degenerate with them. Those within 0.3 eV can differ, since a flatter band nearby can outweigh that state.", "The rest of the states lies in shells that aren't named, such as most elements' outer s, or in no orbital, as between the atoms. Most metals' empty p shells aren't projected on, so their neighbours' counts and shares take in part of that weight.", "The remaining notes are on the crystal's structure and ground state.", "r²SCAN can choose the wrong magnetic order, or give one to a crystal that really has none."], "caution": "The crystal's structure or ground state is in some doubt; see the notes after the results.", "structure": {"cell": {"a": 7.263, "b": 7.448, "c": 10.242}, "sites": [["Li", "4e", 0, 0.25, 0.6342], ["Cr", "4c", 0.25, 0.25, 0.25], ["Zr", "4a", 0, 0, 0], ["S", "8h", 0, 0.0304, 0.2489], ["S", "8i", 0.2427, 0.25, 0.0106]], "relaxed_in": "r²SCAN", "starting_structure": "a calculated one, made by putting other elements into a structure from the Materials Project or the Crystallography Open Database and relaxing it with the learned potential PET-OMat"}, "values": {"filled_shells": {"Cr 3d": {"electrons_per_atom": 4.7, "centre_eV": -1.79, "lower_mark_eV": -4.5, "upper_mark_eV": -0.4}, "Zr 4d": {"electrons_per_atom": 2.5, "centre_eV": null, "lower_mark_eV": null, "upper_mark_eV": -1.4}, "S 3p": {"electrons_per_atom": 4.8, "centre_eV": -2.33, "lower_mark_eV": -3.9, "upper_mark_eV": -0.6}}, "shares_within_0.3_eV_of_the_valence_band_top_percent": {"S 3p": 69, "Cr 3d": 27, "Zr 4d": 2, "the rest": 3}, "shares_within_0.3_eV_of_the_conduction_band_bottom_percent": {"Zr 4d": 67, "Cr 3d": 16, "S 3p": 11, "the rest": 6}, "shares_of_the_highest_filled_state_percent": {"S 3p": 80, "Cr 3d": 16, "Zr 4d": 1, "the rest": 2}, "shares_of_the_lowest_empty_state_percent": {"Zr 4d": 68, "Cr 3d": 15, "S 3p": 10, "the rest": 7}}, "ground_state": {"method": "r²SCAN", "program": "our DFT code", "energy_above_hull_meV_per_atom": 11, "magnetic_order": "antiferromagnetic"}, "notes_on_the_results": {"notes": ["Part of Zr 4d lies far down, among the s bands, which pull its lower mark down to −10.3 eV, and can pull its centre too, which comes out at −3.45 eV, so neither is given as a value.", "The remaining notes are on the crystal's structure and ground state.", "Without a U, the gap in r²SCAN of a compound with moments on an open d shell can be several times too narrow."]}, "run_times": {"this_property": ["Our DFT code, r²SCAN single point with density of states (28 atoms, 48 k-points, 384-point k-mesh for the density of states, spin-polarised): 3.6 min on 16 vCPUs (Intel Xeon)."]}}